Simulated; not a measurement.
{"formula": "Na2TcO4", "space_group": "Fd-3m", "property": "band gap", "method": {"name": "HSE06, without phonons or spin–orbit coupling", "program": "dft", "known_error": "In our one test on a magnet of a 4d or 5d metal HSE06's gap was about 2 eV wider than the measured one, and in 44 magnetic insulators of 3d metals it missed by 0.7 eV on average."}, "notes": ["HSE06's band edges were sought on its k-mesh, at points where the ground state's bands lie at or near their edges, and where its own levels pointed to a narrower gap. So a place that symmetry doesn't fix is usually taken from those bands, and is only rough.", "An atomic sphere holds only a third to three quarters of a 4d or 5d ion's spin.", "Coordinates of k are in the reciprocal axes of the conventional cell.", "The remaining notes are on the crystal's structure and ground state.", "Without a U, r²SCAN can turn an insulating oxide or halide with moments into a metal.", "r²SCAN can give a metal moments that are too large, or that the real one lacks, and can choose the wrong order."], "caution": "Some of these results are doubtful; see the notes after them.", "values": {"band_gap_eV": 1.47, "gap_type": "direct", "valence_top_at": "near k = (0.93, 0, 0)", "conduction_bottom_at": "near k = (0.93, 0, 0)", "least_direct_gap_eV": 1.47, "sizes_of_the_largest_moments_within_atomic_spheres_μB": {"Tc": 0.45}}, "structure": {"origin_choice": 2, "cell": {"a": 9.049}, "sites": [["Na", "16c", 0, 0, 0], ["Tc", "8b", 0.375, 0.375, 0.375], ["O", "32e", 0.262, 0.262, 0.262]], "relaxed_in": "r²SCAN", "starting_structure": "a calculated one from the Alexandria database"}, "ground_state": {"method": "r²SCAN", "program": "dft", "energy_above_hull_meV_per_atom": 0, "band_gap_eV": 0.0, "magnetic_order": "ferromagnetic"}, "notes_on_the_results": {"notes": ["Both edges belong to the majority spin.", "HSE06's state is the lower of two that were found with the d or f orbitals filled differently, by 36 meV per atom.", "HSE06 can hold up moments and open a false gap in a compound of a 4d or 5d metal that is really a metal, as many ruthenates and molybdates are.", "The structure was relaxed as a metal's, since r²SCAN leaves it no gap.", "The remaining notes are on the crystal's structure and ground state.", "The Tc ions lie on a symmetry axis and, by a rough count from the net moment, may have their d level partly filled. Uniform strains that split it led to no clearly lower state, but no run started from a Jahn–Teller distortion that alternates from ion to ion. So r²SCAN could have missed a gap that needs such a distortion, or an order of the orbitals or charges."]}, "run_times": {"this_property": ["HSE06 single point with band energies, 4 runs (14 atoms, 5×5×5 k-mesh, spin-polarised): from 59 s (bands at 8 k-points) to 3.3 min (bands at 15 k-points) on 16 vCPUs (Intel Xeon), summing to 8.9 min.", "PBEsol+U single point, 4 runs (14 atoms, 16 k-points, spin-polarised): 8 to 12 s each on 4 vCPUs (Intel Xeon), summing to 40 s.", "PBEsol+U search for the lowest filling of the orbitals (14 atoms, 16 k-points, spin-polarised, light settings): 58 s on 4 vCPUs (Intel Xeon).", "Together these used 2.5 vCPU-hours."]}}